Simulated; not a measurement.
{"formula": "TaMoCo6", "space_group": "Pmm2", "property": "orbital make-up of the electronic states", "method": {"name": "r²SCAN, with Löwdin's projections of the states", "program": "our DFT code", "known_error": "In our tests on 61 crystals, our DFT code and VASP agreed within 0.05 eV on a centre and 1 point on a share nine times in ten, but another choice of orbitals often changes a share by 10 to 60% of itself, and typically moves a centre by 0.1 eV, or by 0.3 for an early metal's d and 0.7 for a metal's p."}, "notes": ["Our DFT code projects the states on free atoms' orbitals, made orthogonal by Löwdin's method, and our own script averages over energy, so counts and shares are approximate.", "A shell's centre is the mean energy of the middle 80% of its filled states, over all its element's atoms, and its marks are the means around their 10% and 90% points. Its count includes its share of the bonds, so a formally empty shell has one too.", "Energies are from the Fermi level, and states are counted down to −12 eV, or −17 for Ta 5d and Mo 4d. A shell may have gaps between its marks, so its centre is a mean and needn't be a level. Weight in a distant band can pull a mark far out, and the centre too.", "Densities of states are of both spins, and are converged to about 5%, except beside narrow peaks and in dips. Those at the Fermi level are averaged over about 0.1 eV, so beside a steep edge they take in its tail.", "The rest of the states lies in shells that aren't named, such as most elements' outer s, or in no orbital, as between the atoms. Most metals' empty p shells aren't projected on, so their neighbours' counts and shares take in part of that weight.", "These states are calculated without spin–orbit coupling, which would split Ta 5d.", "The remaining notes are on the crystal's structure and ground state.", "r²SCAN puts the magnetic metals Cr, Fe and Co too low in energy beside many of their compounds, so one that has been made can seem unstable, most of all where that element is among its competing phases.", "r²SCAN can give a metal moments that are too large, or that the real one lacks, and can choose the wrong order."], "caution": "The crystal's structure or ground state is in some doubt; see the notes after the results.", "structure": {"cell": {"a": 4.169, "b": 5.056, "c": 4.591}, "sites": [["Ta", "1a", 0, 0, 0], ["Mo", "1d", 0.5, 0.5, 0.2578], ["Co", "1b", 0, 0.5, 0.9489], ["Co", "1c", 0.5, 0, 0.3212], ["Co", "2g", 0, 0.2639, 0.4797], ["Co", "2h", 0.5, 0.2446, 0.7803]], "relaxed_in": "r²SCAN", "starting_structure": "a calculated one from the Open Quantum Materials Database"}, "values": {"filled_shells": {"Ta 5d": {"electrons_per_atom": 4.2, "centre_eV": -3.07, "lower_mark_eV": -5.3, "upper_mark_eV": -0.8}, "Mo 4d": {"electrons_per_atom": 5.4, "centre_eV": -3.08, "lower_mark_eV": -5.3, "upper_mark_eV": -0.8}, "Co 3d": {"electrons_per_atom": 7.7, "centre_eV": -2.59, "lower_mark_eV": -4.6, "upper_mark_eV": -0.8}}, "states_at_the_fermi_level_per_eV_per_atom": 0.54, "mean_states_per_eV_per_atom_in_ranges_from_the_fermi_level": {"−1.5 to 0 eV": 1.19, "−0.3 to 0 eV": 0.71, "0 to 0.3 eV": 0.7, "0 to 1.5 eV": 0.91}, "shares_at_the_fermi_level_percent": {"Co 3d": 65, "Mo 4d": 12, "Ta 5d": 8, "the rest": 15}, "states_at_the_fermi_level_per_eV_per_atom_of_its_element": {"Ta 5d": 0.33, "Mo 4d": 0.53, "Co 3d": 0.47}}, "ground_state": {"method": "r²SCAN", "program": "our DFT code", "energy_above_hull_meV_per_atom": 86, "magnetic_order": "antiferromagnetic"}, "notes_on_the_results": {"notes": ["Within 1.5 eV of the Fermi level the density of states, per eV and atom and averaged over about 0.1 eV, is highest (1.69) at −1.20 eV. Within 1.5 eV of the Fermi level it is lowest (0.54) at +0.05 eV.", "The remaining notes are on the crystal's structure and ground state.", "Another structure of this formula, one from the Materials Project in space group P-6m2, lies 13 meV per atom below the crystal."]}, "run_times": {"this_property": ["Our DFT code, r²SCAN single point with density of states (16 atoms, 252 k-points, 1,456-point k-mesh for the density of states, spin-polarised): 7.1 min on 16 vCPUs (Intel Xeon)."]}}